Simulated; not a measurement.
{"formula": "Pt2NiSi", "space_group": "Fmmm", "property": "relaxed structure and formation energy", "method": {"name": "r²SCAN", "program": "our DFT code", "known_error": "On alloys and other crystals with few anions or none in our tests, it missed measured formation enthalpies by 0.05 eV per atom and volumes by 1.5% on average. Its competing phases and elements may have used any of our builds. Put on one zero, their energies agreed within 0.13 meV per atom in nine of ten, but about one magnetic run in fifty ended in another state."}, "notes": ["A learned potential took the relaxation's first steps, and DFT finished it. No distortion of lower symmetry was looked for, except any that an order of spins or orbitals brings, so the crystal may be unstable against one.", "The values with spin–orbit coupling rest on a further run, with no atom moved. All the others leave it out. In our tests on six compounds, our DFT code and VASP differed by 0.01 eV per atom on average in the coupling's effect on the formation energy.", "The hull is built from a list of measured and predicted phases of these elements, in the same method. Most of those were relaxed by a learned potential and then loosely by DFT, which in a few left the potential's cell as it was.", "In our tests the cohesive energies of 22 transition metals missed by 0.4 eV per atom on average, and a compound carries its elements' errors in proportion.", "The states at the Fermi level are averaged over about 0.1 eV.", "A label such as Pt1 counts that element's sites, in the structure's order.", "The formation energy is relative to fcc Pt, ferromagnetic fcc Ni and diamond Si.", "Our list of phases has no other structure of this formula, so none was compared."], "values": {"formation_energy_eV_per_atom": -0.509, "energy_above_hull_meV_per_atom": 72, "cohesive_energy_eV_per_atom": 5.68, "band_gap_eV": 0.0, "states_at_fermi_level_per_eV_per_atom": 0.26, "unenhanced_sommerfeld_coefficient_mJ_per_K2_per_mol_of_atoms": 0.61, "density_g_per_cm3": 14.9, "volume_Å3_per_atom": 13.29, "magnetic_order": "none", "formation_energy_with_spin_orbit_eV_per_atom": -0.49, "band_gap_with_spin_orbit_eV": 0.0, "states_at_fermi_level_with_spin_orbit_per_eV_per_atom": 0.23, "dimensions_of_bonding": 3, "is_polar": false, "nearest_neighbours_Å": {"Ni–Si": 2.31, "Pt–Si": 2.45}, "neighbours": {"Pt1": "4 Si at 2.62 Å, 4 Ni at 2.71 Å and 4 Pt at 2.74 Å [distorted cuboctahedron]", "Pt2": "4 Si (2 at 2.45 and 2 at 2.93 Å), 4 Ni (2 at 2.64 and 2 at 2.76 Å) and 5 Pt (4 at 2.74 and 1 at 2.76 Å)", "Ni": "2 Si at 2.31 Å (107° apart), 8 Pt (2 at 2.64, 4 at 2.71 and 2 at 2.76 Å) and 1 Ni at 2.75 Å", "Si": "2 Ni at 2.31 Å and 8 Pt (2 at 2.45, 4 at 2.62 and 2 at 2.93 Å)"}, "shortest_distances_of_other_pairs_Å": {"Si–Si": 3.64}, "lowest_mixture_of_other_formulas": [{"formula": "Pt2Si", "space_group": "I4/mmm", "share_of_atoms": 0.667, "formation_energy_eV_per_atom": -0.769, "structure_is_from": "the Materials Project"}, {"formula": "Ni3Pt", "space_group": "Pm-3m", "share_of_atoms": 0.222, "formation_energy_eV_per_atom": -0.09, "structure_is_from": "the Materials Project"}, {"formula": "Ni3Si", "space_group": "Pm-3m", "share_of_atoms": 0.111, "formation_energy_eV_per_atom": -0.437, "structure_is_from": "the Materials Project"}], "energy_above_that_mixture_meV_per_atom": 72}, "structure": {"cell": {"a": 7.28, "b": 7.528, "c": 7.758}, "sites": [["Pt", "8f", 0.25, 0.25, 0.25], ["Pt", "8g", 0.1896, 0, 0], ["Ni", "8h", 0, 0.3176, 0], ["Si", "8i", 0, 0, 0.2604]], "relaxed_in": "r²SCAN", "before_relaxation": {"source": "a calculated one from the Alexandria database", "space_group": "Fmmm", "cell": {"a": 7.348, "b": 7.603, "c": 7.822}, "sites": [["Pt", "8f", 0.25, 0.25, 0.25], ["Pt", "8g", 0.1906, 0, 0], ["Ni", "8h", 0, 0.3154, 0], ["Si", "8i", 0, 0, 0.2606]]}}, "notes_on_the_results": {"notes": ["The relaxed crystal is itself among the listed phases, one built by analogy with a form of Pt₂NiGe.", "No lower state came from starting with parallel or opposed spins.", "It has no gap, as the valence and conduction bands overlap, by at least 0.63 eV.", "With spin–orbit coupling it has no gap, as the valence and conduction bands overlap by at least 0.41 eV. Without it there is none, as they overlap by at least 0.63 eV. The two overlaps come from different k-points, so a change in them needn't all be the coupling's."]}, "run_times": {"relaxation_and_ground_state": ["The learned potential PET-OMat, first guess at the structure, which DFT may not use (8 atoms): 7 s on 4 vCPUs (AMD EPYC).", "Our DFT code, r²SCAN single point, 10 runs (8 atoms): from 7 s (7×7×7 k-mesh, light settings) to 21 s (7×7×7 k-mesh, spin-polarised, light settings) on 4 vCPUs (AMD EPYC), summing to 2.0 min.", "Our DFT code, r²SCAN single point, 4 runs (16 atoms, 150 k-points, spin-polarised, light settings): 7 to 12 s each on 16 vCPUs (AMD EPYC), summing to 42 s.", "Our DFT code, r²SCAN relaxation (8 atoms, 7×7×7 k-mesh, 6 steps): 8 s on 16 vCPUs (AMD EPYC).", "Our DFT code, r²SCAN single point with band energies, 2 runs (8 atoms, 432 k-points): 10 s (bands at 344 k-points) and 15 s (bands at 1,168 k-points) on 16 vCPUs (AMD EPYC).", "Our DFT code, r²SCAN single point with band energies, 2 runs (8 atoms, 432 k-points): 10 s (bands at 25 k-points) and 11 s (bands at 24 k-points) on 4 vCPUs (AMD EPYC).", "Our DFT code, r²SCAN single point with density of states (8 atoms, 6×6×6 k-mesh, 12×12×12 k-mesh for the density of states): 8 s on 16 vCPUs (AMD EPYC).", "Our DFT code, r²SCAN+SOC single point with density of states (8 atoms, 6×6×6 k-mesh, 12×12×12 k-mesh for the density of states): 22 s on 16 vCPUs (AMD EPYC).", "Our DFT code, r²SCAN+SOC single point with band energies (8 atoms, 6×6×6 k-mesh, bands at 12 k-points): 10 s on 16 vCPUs (AMD EPYC).", "Together these used 41 vCPU-minutes."]}}